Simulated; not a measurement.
{"formula": "C30H22F10N2O4", "space_group": "P-1", "property": "effective masses", "method": {"name": "r²SCAN+rVV10 without spin–orbit coupling or phonons, as the bare bands' conductivity masses, averaged over each edge's carriers at 300 K", "program": "The DFT code and BoltzTraP2 26.3.1"}, "notes": ["A carrier's mass is the harmonic mean over directions.", "The distance to the next band is the least at one k-point, among the states within 0.1 eV of the edge.", "A density-of-states mass gives the effective density of states at 300 K, and can lie under the conductivity mass where a band isn't parabolic.", "Values are capped at 50 mₑ. A heavier mass is only rough, and the interpolation's noise can make it far too light.", "Coordinates of k are in the reciprocal axes of the conventional cell.", "The remaining notes are on the crystal's structure and ground state.", "In a crystal of molecules, the gap in r²SCAN+rVV10 was typically 35 to 45% narrower than by G₀W₀ in our tests."], "caution": "Some of these results are doubtful; see the notes after them.", "structure": {"cell": {"a": 6.904, "b": 7.102, "c": 13.941, "alpha": 92.09, "beta": 105.03, "gamma": 90.39}, "sites": [["C", "2i", 0.0243, 0.0131, 0.0566], ["C", "2i", 0.1574, 0.1549, 0.2694], ["C", "2i", 0.1723, 0.2559, 0.1877], ["C", "2i", 0.2116, 0.4882, 0.7586], ["C", "2i", 0.1996, 0.1327, 0.4525], ["C", "2i", 0.2167, 0.24, 0.3643], ["C", "2i", 0.2372, 0.6123, 0.6884], ["C", "2i", 0.247, 0.4411, 0.2], ["C", "2i", 0.2575, 0.5405, 0.8594], ["C", "2i", 0.2908, 0.4244, 0.3759], ["C", "2i", 0.3076, 0.5262, 0.2945], ["C", "2i", 0.3115, 0.7929, 0.7176], ["C", "2i", 0.3327, 0.7226, 0.8873], ["C", "2i", 0.3595, 0.8476, 0.8175], ["C", "2i", 0.3917, 0.723, 0.3098], ["H", "2i", 0.0963, 0.0133, 0.259], ["H", "2i", 0.0972, 0.0118, 0.4304], ["H", "2i", 0.1306, 0.2666, 0.0364], ["H", "2i", 0.1566, 0.3086, 0.8987], ["H", "2i", 0.1467, 0.2223, 0.5054], ["H", "2i", 0.2571, 0.5182, 0.1355], ["H", "2i", 0.3298, 0.8037, 0.3628], ["H", "2i", 0.3336, 0.4921, 0.4496], ["H", "2i", 0.3606, 0.7967, 0.2406], ["H", "2i", 0.3457, 0.0797, 0.4922], ["H", "2i", 0.4458, 0.2766, 0.6593], ["O", "2i", 0.0156, 0.11, 0.891], ["O", "2i", 0.2265, 0.4266, 0.9287], ["N", "2i", 0.1116, 0.1805, 0.0897], ["F", "2i", 0.1364, 0.3148, 0.7292], ["F", "2i", 0.1885, 0.5586, 0.5923], ["F", "2i", 0.3337, 0.9133, 0.6498], ["F", "2i", 0.3724, 0.7806, 0.9829], ["F", "2i", 0.4303, 1.0212, 0.8467]], "relaxed_in": "r²SCAN+rVV10", "starting_structure": "a measured one from the Crystallography Open Database"}, "values": {"electron_mass_mₑ": 16, "electron_masses_by_direction_mₑ": {"normal to the ac plane": 6.0, "at 16° from the normal to the ab plane": "over 50", "at 16° from a": "over 50"}, "electron_density_of_states_mass_mₑ": 9.4, "effective_density_of_conduction_states_at_300_K_per_cm3": 7.3e+20, "conduction_bottom_at": "zone-boundary point k = (0.5, 0, 0)", "distance_to_the_next_conduction_band_eV": 1.15, "hole_mass_mₑ": 27, "hole_masses_by_direction_mₑ": {"at 2° from b": 17, "at 5° from a": 28, "at 5° from the normal to the ab plane": "over 50"}, "hole_density_of_states_mass_mₑ": 16, "effective_density_of_valence_states_at_300_K_per_cm3": 1.6e+21, "valence_top_at": "zone-boundary point k = (0.5, 0, −0.5)", "distance_to_the_next_valence_band_eV": 0.0}, "ground_state": {"method": "r²SCAN+rVV10", "program": "dft", "energy_above_hull_meV_per_atom": 320, "magnetic_order": "none"}, "notes_on_the_results": {"notes": ["Electrons, whose edge lies at the zone-boundary point k = (0.5, 0, 0): 6.02 mₑ normal to the ac plane, 52 at 16° from the normal to the ab plane and 250 at 16° from a, with a harmonic mean of 15.8. Their density-of-states mass, with all bands and valleys, is 9.43 mₑ. At the edge's own wavevector, the next band lies 1.61 eV higher. Among the states within 0.1 eV of the edge, that vertical distance falls to about 1.15 eV.", "The valence band comes within 0.02 eV of its top at the zone-boundary point k = (0.5, 0, 0) too.", "Holes, whose edge lies at the zone-boundary point k = (0.5, 0, −0.5): 16.7 mₑ at 2° from b, 27.5 at 5° from a and 74 at 5° from the normal to the ab plane, with a harmonic mean of 27.4. Their band comes within 0.02 eV of that edge at the zone-boundary point k = (0.5, 0, 0), where the gap counts as direct. Their density-of-states mass, with all bands and valleys, is 16.1 mₑ. At the edge's own wavevector, the next band lies 0.03 eV lower. Among the states within 0.1 eV of the edge, that vertical distance falls to zero.", "HSE06 puts the conduction bottom at zone-boundary point k = (0, 0, 0.5), so the electrons' masses may differ from these.", "HSE06 puts the valence top at zone-boundary point k = (0, 0, 0.5), so the holes' masses may differ from these.", "A check of the slopes at some points suggests that the interpolation makes the holes about 9% too heavy.", "The remaining notes are on the crystal's structure and ground state.", "Its volume ends 7% smaller than in the measured structure from which it began. The calculation leaves out thermal and zero-point expansion."], "on_the_method": {"known_error": "We have no test on crystals of molecules or on bands as narrow as its electrons' and holes', whose masses depend strongly on the functional, and whose real carriers often hop as small polarons."}}, "run_times": {"this_property": ["r²SCAN+rVV10 single point with band energies, 5 runs (68 atoms, 18 k-points): from 7 s (bands at 1 k-point) to 52 s (bands at 320 k-points) on 16 vCPUs, summing to 2.6 min.", "BoltzTraP2, band interpolation and Boltzmann transport (68 atoms, 7 bands, 145 irreducible k-points): 4 s on 4 vCPUs (Intel Xeon).", "Together these used 42 vCPU-minutes."]}}